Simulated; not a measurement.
{"formula": "Pb2V3O9", "space_group": "Cc", "property": "magnetic ground state among collinear orders", "method": {"name": "r²SCAN+U (U = 1 eV on V)", "program": "dft", "known_error": "On oxides and halides with a U in our tests, it told rightly whether a magnet has a net moment or is an antiferromagnet in 158 of 184, missed measured ordered moments by 0.3 μB on average, and gave an order to 10 of 11 that really have none. Its competing phases and elements may have used any of our builds. Put on one zero, their energies agreed within 0.13 meV per atom in nine of ten, but about one magnetic run in fifty ended in another state."}, "notes": ["The moments are spins alone, and a site's is that within a sphere whose radius is about 0.4 of its atom's shortest bond.", "A label such as V2 counts that element's sites, in the structure's order.", "The values with spin–orbit coupling rest on a further run, with no atom moved and the spins started along c. All the others leave it out.", "A U can give moments to a compound with one d electron that really has none, as it does the metal SrVO₃, and VO₂, whose ions really pair."], "caution": "Some of these results are doubtful; see the notes after them.", "values": {"magnetic_order": "antiferromagnetic", "kind_of_order_is_decided_in_this_method": true, "net_moment_μB_per_formula_unit": 0.0, "site_moments_μB": {"V2": [0.71, -0.71], "O9": [0.1, -0.1]}, "with_spin_orbit": {"sizes_of_spin_moments_μB": {"V": {"from": 0.01, "to": 0.71}}}, "without_it_on_the_same_k_points": {"sizes_of_spin_moments_μB": {"V": {"from": 0.01, "to": 0.71}}}, "list_of_orders": [{"order": "the ground state's order (spins opposed in none of the V2–V2 pairs at 3.71 Å, all at 6.34 Å and half at 8.75 Å)", "energy_meV_per_magnetic_atom": -1.1}, {"order": "spins opposed in all of the V2–V2 pairs at 3.71 Å, all at 6.34 Å and none at 8.75 Å", "energy_meV_per_magnetic_atom": -0.4}, {"order": "spins opposed in all of the V2–V2 pairs at 3.71 Å, all at 6.34 Å and all at 8.75 Å", "energy_meV_per_magnetic_atom": -0.4}, {"order": "spins opposed in half of the V2–V2 pairs at 3.71 Å, half at 6.34 Å and all at 8.75 Å", "energy_meV_per_magnetic_atom": -0.2}, {"order": "parallel spins", "energy_meV_per_magnetic_atom": 0}]}, "structure": {"cell": {"a": 7.636, "b": 16.373, "c": 7.039, "beta": 119.46}, "sites": [["Pb", "4a", 0.0112, 0.0473, 0.0304], ["Pb", "4a", 0, 0.3795, 0.5], ["V", "4a", 0.0477, 0.4197, 0.0172], ["V", "4a", 0.3284, 0.2554, 0.2998], ["V", "4a", 0.537, 0.3388, 1.0073], ["O", "4a", 0.1499, 0.0974, 0.7269], ["O", "4a", 0.2064, 0.4789, 0.9799], ["O", "4a", 0.1873, 0.3613, 0.2534], ["O", "4a", 0.2067, 0.2203, 0.4773], ["O", "4a", 0.3786, 0.275, 0.0497], ["O", "4a", 0.3898, 0.0179, 0.5479], ["O", "4a", 0.4067, 0.1412, 0.2843], ["O", "4a", 0.4166, 0.4003, 0.7841], ["O", "4a", 0.5408, 0.2868, 0.5082]], "relaxed_in": "r²SCAN+U (U = 1 eV on V)", "starting_structure": "a measured one from the Crystallography Open Database"}, "ground_state": {"method": "r²SCAN+U", "program": "dft", "energy_above_hull_meV_per_atom": 5}, "notes_on_the_results": {"notes": ["By their coarse meshes of k-points, the list's energies can be several meV off.", "Spins are parallel out to 3.71 Å, and opposed in all of the V2–V2 pairs at 6.34 Å and in all at 7.04 Å. The spins form alternating (1 1 −1) layers, 5.9 Å apart.", "This is the lowest state found from ten collinear starts. The list's distances and energies, per magnetic atom, are from rougher runs with fewer k-points, on the structure relaxed from parallel spins. With the full k-points, and relaxed only where that promised a gain, this state lies 1.1 meV per magnetic atom below parallel spins. Relaxing this order promised next to no gain, so its structure is the one to which the parallel start relaxed. The list leaves out further states, from −0.2 up. The atoms that count as magnetic here are 1/3 of the V.", "The electrons with a U may settle in several states, and this is the lowest that a search found in this cell."]}}